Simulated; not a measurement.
{"formula": "Ni2RhSn", "space_group": "C2/m", "property": "magnetic ground state among collinear orders", "method": {"name": "r²SCAN", "program": "dft", "known_error": "On metals of V to Ni other than oxides and halides in our tests, it told rightly whether a magnet has a net moment or is an antiferromagnet in 82 of 96, made strong magnets' net moments 14% too large on average, and gave moments to 13 of 22 that have no magnetic order. Its competing phases and elements may have used any of our builds. Put on one zero, their energies agreed within 0.13 meV per atom in nine of ten, but about one magnetic run in fifty ended in another state."}, "notes": ["The moments are spins alone, and a site's is that within a sphere whose radius is about 0.4 of its atom's shortest bond.", "A label such as Ni1 counts that element's sites, in the structure's order.", "The values with spin–orbit coupling rest on a further run, with no atom moved and the spins started along c. All the others leave it out.", "Moments that are too large can reverse the polarisation's sign, as they do in iron.", "In our tests r²SCAN made most magnetic metals' net moments too large, a few by over half. A weak moment can be several times too large, and even a large one may not be real."], "caution": "Some of these results are doubtful; see the notes after them.", "structure": {"cell": {"a": 8.104, "b": 3.912, "c": 7.805, "beta": 118.68}, "sites": [["Ni", "2a", 0, 0, 0], ["Ni", "2c", 0, 0, 0.5], ["Ni", "4i", 0.2454, 0, 0.3778], ["Rh", "4i", 0.2543, 0, 0.8719], ["Sn", "4i", 0.4983, 0, 0.7368]], "relaxed_in": "r²SCAN", "starting_structure": "a calculated one from the Alexandria database"}, "values": {"magnetic_order": "ferromagnetic", "kind_of_order_is_decided_in_this_method": true, "net_moment_μB_per_formula_unit": 0.91, "magnetisation_T": 0.2, "site_moments_μB": {"Ni1": 0.81, "Ni2": 0.35, "Ni3": 0.14, "Rh": 0.28}, "spin_polarisation_at_fermi_level_percent": -52, "with_spin_orbit": {"sizes_of_spin_moments_μB": {"Ni": {"from": 0.14, "to": 0.8}, "Rh": 0.28}, "net_spin_moment_μB_per_formula_unit": 0.9}, "without_it_on_the_same_k_points": {"sizes_of_spin_moments_μB": {"Ni": {"from": 0.14, "to": 0.81}, "Rh": 0.28}, "net_spin_moment_μB_per_formula_unit": 0.92}, "list_of_orders": [{"order": "parallel spins", "energy_meV_per_magnetic_atom": 0}, {"order": "spins opposed in all of the Ni1–Ni2 pairs at 3.90 Å and all of the Ni1–Ni1 pairs at 3.91 Å (no moment on Rh)", "energy_meV_per_magnetic_atom": 50}, {"order": "spins opposed in all of the Ni1–Ni2 pairs at 3.90 Å and none of the Ni1–Ni1 pairs at 3.91 Å (0.1 μB on Rh)", "energy_meV_per_magnetic_atom": 84}]}, "ground_state": {"method": "r²SCAN", "program": "dft", "energy_above_hull_meV_per_atom": 57}, "notes_on_the_results": {"notes": ["By their coarse meshes of k-points, the list's energies can be several meV off.", "The polarisation is averaged over about 0.1 eV, and is negative since it favours the minority spin.", "This is the lowest state found from 13 collinear starts. The list's distances and energies, per magnetic atom, are from rougher runs with fewer k-points, on the structure relaxed from parallel spins. With the two compared states relaxed and with the full k-points, the best other state lies 47 meV per magnetic atom higher. The list leaves out the state without moments, which lies at +112. The atoms that count as magnetic here are 1/4 of the Ni."]}}